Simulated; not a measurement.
{"formula": "B2CS", "space_group": "I-42d", "property": "point defect", "of": {"defect": "Al on C's site"}, "method": {"name": "r²SCAN supercell at one k-point, searched from several starting structures in PBEsol, corrected for its size, and set against HSE06's band edges", "program": "VASP 6.6.1, with our DFT code for the band edges and the permittivity, and pydefect 0.10.1 for the correction", "known_error": "Twenty-four acceptors' levels were 0.26 eV from measured ones on average, and mostly too deep; formation energies were 0.5 eV off for Schottky and Frenkel pairs, nearly all in halides, and a like calculation of neutral oxygen vacancies was 0.8 eV off."}, "notes": ["Charges from +3 to −1 were calculated, in a supercell of 96 atoms whose images lie 9.7 Å apart. There, at one mean-value k-point, away from Γ, VASP relaxed 15 defect structures with PBEsol, and then, with r²SCAN, the best at each charge that the defect held. A relaxation stops, often at its first step in the second functional, once it is predicted to gain under 4 meV more in the first or 8 meV in the second, and that gain is counted. One that runs out of steps may have up to 50 meV left. The size correction (after Kumagai and Oba) uses a static permittivity of 8.2 to 9.3 by axis.", "The remaining notes are on the crystal's structure and ground state.", "The gap in r²SCAN is typically 20 to 30% too narrow, by our tests."], "caution": "Some of these results are doubtful; see the notes after them.", "values": {"host_band_gap_eV": 2.22, "stable_charges": [2, 1, 0, -1], "transition_levels": [{"charges": "+2/+1", "above_valence_band_eV": 0.18, "below_conduction_band_eV": 2.04}, {"charges": "+1/0", "above_valence_band_eV": 0.77, "below_conduction_band_eV": 1.45}, {"charges": "0/-1", "above_valence_band_eV": 1.39, "below_conduction_band_eV": 0.83}], "formation_energy_with_fermi_level_at_valence_band_top_eV": {"+3": 7.33, "+2": 6.78, "+1": 6.96, "0": 7.73, "-1": 9.12}, "formation_energy_with_fermi_level_in_mid_gap_eV": 7.73, "growth_for_these_energies": {"favours_the_defect": "most", "chemical_potentials_from_elements_at_0_K_eV": {"Al": -2.04, "C": 0.0}, "in_equilibrium_with": ["the phases into which the crystal would decompose, in its place", "elemental C", "solid BS from our own calculations", "solid B₆S from our own calculations", "solid Al₂S₃ from the Materials Project"]}, "unpaired_electrons": {"+2": 3, "+1": 2, "0": 1, "-1": 0}, "capture_of_a_carrier": {"charge_before": -1, "captures": "hole", "zero_phonon_line_eV": 1.39, "relaxation_energy_eV": 0.26, "mean_phonon_energy_meV": 85, "huang_rhys_factor": 3.1, "classical_barrier_to_nonradiative_capture_eV": 1.23, "emission_peak_if_radiative_eV": 1.13, "emission_width_at_300_K_eV": 0.36}}, "structure": {"cell": {"a": 4.149, "c": 8.201}, "sites": [["B", "8d", 0.1853, 0.25, 0.125], ["C", "4a", 0, 0, 0], ["S", "4b", 0, 0, 0.5]], "relaxed_in": "r²SCAN", "starting_structure": "a calculated one from the Alexandria database"}, "ground_state": {"method": "r²SCAN", "program": "our DFT code", "energy_above_hull_meV_per_atom": 75, "magnetic_order": "none"}, "notes_on_the_results": {"notes": ["Aligned by the mean electrostatic potential, HSE06's valence-band top lies 0.47 eV below r²SCAN's, and its conduction-band bottom 0.12 eV above r²SCAN's, whose gap is 1.63 eV with the supercell's settings. Unless it is said below, a deep level stays put while those edges move, so its depth changes by that edge's shift.", "At a charge of −1, it has 4 B at 1.98 Å, where C had 4 B at 1.65 Å. At a charge of 0, with one unpaired electron and 33% of the atoms' spin on one B, it has 4 B at 1.96 to 2.07 Å, where C had 4 B at 1.65 Å. At a charge of +1, with two unpaired electrons and 53% of the atoms' spin on three B and one Al, it has 4 B at 1.96 to 2.07 Å, where C had 4 B at 1.65 Å. At a charge of +2, with three unpaired electrons and 52% of the atoms' spin on one Al and four B, it has 4 B at 2.05 Å, where C had 4 B at 1.65 Å.", "These energies put the crystal 75 meV per atom above its competing phases of other formulas, so it is taken as level with them, which narrows the chemical potentials' range or fixes them.", "At a charge of −1 the defect can capture a hole from the valence-band top, which frees 1.39 eV. The atoms then move, by 0.6 amu^½ Å in mass-weighted distance, and give 0.26 eV to phonons, so the emission peaks at 1.13 eV. Of that relaxation, 0.04 eV is the correction for the cell's size, mostly for the ions' polarisation beyond it. The motion and its forces are only those within the cell. By the forces that set off that motion, the phonons' mean energy is 85 meV, and so the Huang–Rhys factor is 3.1. That makes the band 0.35 eV wide at half its height in the cold, and 0.36 eV at 300 K. The two states' parabolas cross 1.2 eV up, which is the classical barrier to capture without light. Any error in HSE06's gap passes into these energies. Stiff modes rule the phonons' mean energy, so the Huang–Rhys factor is a lower bound. In our tests in GaN, this method's emission peaks were 0.15 to 0.9 eV too low.", "That near the valence-band top, and at so high a charge, (+2/+1) may not lie in the gap at all, given the error of the correction for the cell's size.", "These further numbers aren't settled. At a charge of 0 the search for a trapped hole found one that is bound by 1.22 eV, but only 24% of it lies on its leading atom. The distortion that traps the hole costs 0.23 eV, so that its light would peak at 0.77 eV.", "No growth is in equilibrium with so unstable a crystal. Its own atoms' chemical potentials are on average 0.07 eV higher than those that are used, and one element's may be many times that, which would shift the formation energies, but not the levels. The supercell's shape and volume were held, and the strain around this Al reaches its images, so the formation energies may be too high or too low.", "At a charge of +3, where it isn't stable, the last carriers may be the band's own, which only so small a cell holds near the defect. The size correction reaches 2.1 eV, so the energy at a charge of +3 is less sure. The level (+2/+1) lies inside r²SCAN's own valence band, and would leave the gap if it moved with that edge to HSE06's. Each charge's spin was chosen at a k-point that splits degenerate levels, and in PBEsol unless another came close there, so a higher one may be the true one. Only the nearest neighbours are listed, so longer bonds may be left out."]}, "run_times": {"this_property": ["Our DFT code, r²SCAN single point (8 atoms, 128 k-points): 4 s on 4 vCPUs (Intel Xeon).", "Our DFT code, HSE06 single point with band energies (8 atoms, 147 k-points, bands at 1 k-point): 2.6 min on 16 vCPUs (Intel Xeon).", "Our DFT code, r²SCAN single point with band energies (8 atoms, 245 k-points, bands at 4 k-points): 5 s on 4 vCPUs (Intel Xeon).", "Our DFT code, r²SCAN DFPT Γ-point phonons, permittivity and Born charges with their ground state (8 atoms, 200 k-points, 11×11×11 k-mesh for the density and further k-points of its own for the field's response): 18 s on 16 vCPUs (AMD EPYC).", "pydefect, finite-size charge corrections, 24 runs: 2 to 4 s each on 4 vCPUs (AMD EPYC), summing to 64 s.", "Its runs, timed or not, include those on the perfect crystal, and any on an element, but not those behind its hull of competing phases."]}}